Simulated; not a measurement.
{"formula": "La3Te2S2", "space_group": "C2/m", "property": "relaxed structure and formation energy", "method": {"name": "r²SCAN+rVV10", "program": "dft"}, "notes": ["A learned potential took the relaxation's first steps, and DFT finished it. No distortion of lower symmetry was looked for, except any that an order of spins or orbitals brings, so the crystal may be unstable against one.", "The values with spin–orbit coupling rest on a further run, with no atom moved. All the others leave it out.", "The hull is built from a list of measured and predicted phases of these elements, in the same method. Most of those were relaxed by a learned potential and then loosely by DFT, which in a few left the potential's cell as it was.", "The states at the Fermi level are averaged over about 0.1 eV.", "A label such as La1 counts that element's sites, in the structure's order.", "The formation energy is relative to double hcp La, trigonal Te and orthorhombic S₈.", "Our list of phases has no other structure of this formula, so none was compared."], "values": {"formation_energy_eV_per_atom": -2.118, "energy_above_hull_meV_per_atom": 97, "cohesive_energy_eV_per_atom": 5.52, "band_gap_eV": 0.0, "states_at_fermi_level_per_eV_per_atom": 0.43, "unenhanced_sommerfeld_coefficient_mJ_per_K2_per_mol_of_atoms": 1.01, "density_g_per_cm3": 5.07, "volume_Å3_per_atom": 34.41, "magnetic_order": "none", "formation_energy_with_spin_orbit_eV_per_atom": -2.115, "band_gap_with_spin_orbit_eV": 0.0, "states_at_fermi_level_with_spin_orbit_per_eV_per_atom": 0.43, "dimensions_of_bonding": 3, "is_polar": false, "nearest_neighbours_Å": {"La–S": 2.83, "La–Te": 3.24}, "neighbours": {"La1": "2 S at 2.85 Å (180° apart) and 4 Te at 3.24 Å [LaS₂Te₄ octahedron]", "La2": "3 S (1 at 2.83 and 2 at 2.88 Å) and 3 Te (2 at 3.25 and 1 at 3.33 Å) [LaS₃Te₃ octahedron, angles 85 to 102°]", "Te": "5 La (2 at 3.24, 2 at 3.25 and 1 at 3.33 Å)", "S": "4 La (1 at 2.83, 1 at 2.85 and 2 at 2.88 Å)"}, "lowest_mixture_of_other_formulas": [{"formula": "La2Te3", "space_group": "Pnma", "share_of_atoms": 0.357, "formation_energy_eV_per_atom": -1.885, "structure_is_by_analogy": true}, {"formula": "La2TeS2", "space_group": "P-3m1", "share_of_atoms": 0.357, "formation_energy_eV_per_atom": -2.344, "structure_is_by_analogy": true}, {"formula": "LaS", "space_group": "Fm-3m", "share_of_atoms": 0.286, "formation_energy_eV_per_atom": -2.466, "structure_is_from": "the Materials Project"}], "energy_above_that_mixture_meV_per_atom": 97}, "structure": {"cell": {"a": 15.008, "b": 4.466, "c": 7.584, "beta": 108.64}, "sites": [["La", "2a", 0, 0, 0], ["La", "4i", 0.2401, 0, 0.7299], ["Te", "4i", 0.3907, 0, 0.1617], ["S", "4i", 0.154, 0, 0.3388]], "relaxed_in": "r²SCAN+rVV10", "before_relaxation": {"source": "a calculated one from the Alexandria database", "space_group": "C2/m", "cell": {"a": 15.058, "b": 4.484, "c": 7.65, "beta": 108.69}, "sites": [["La", "2a", 0, 0, 0], ["La", "4i", 0.2401, 0, 0.7285], ["Te", "4i", 0.3893, 0, 0.1572], ["S", "4i", 0.1547, 0, 0.3381]]}}, "notes_on_the_results": {"notes": ["Through its 4 Te and 2 S, La1 shares edges with 8 La, and corners with 6 La (La–S/Te–La 156 to 172°). Through its 3 Te and 3 S, La2 shares edges with 9 La, and corners with 3 La (La–S/Te–La 156 to 172°).", "No lower state came from starting with parallel spins."], "on_the_method": {"known_error": "On compounds with a large volume per atom in our tests, it missed measured formation enthalpies by 0.06 eV per atom and volumes by 1.7% on average. Its competing phases and elements may have used any of our builds. Put on one zero, their energies agreed within 0.13 meV per atom in nine of ten, but about one magnetic run in fifty ended in another state."}}, "run_times": {"relaxation_and_ground_state": ["The learned potential PET-MAD, first guess at the structure, which DFT may not use (7 atoms): 10 s on 4 vCPUs (AMD EPYC).", "r²SCAN+rVV10 single point, 2 runs (7 atoms): 13 s (128 k-points, light settings) and 15 s (36 k-points, spin-polarised) on 4 vCPUs (AMD EPYC).", "r²SCAN+rVV10 single point, 3 runs (7 atoms): from 9 s (128 k-points, spin-polarised, light settings) to 11 s (432 k-points) on 16 vCPUs (AMD EPYC), summing to 30 s.", "r²SCAN+rVV10 relaxation (7 atoms, 160 k-points, 6 steps): 12 s on 16 vCPUs (AMD EPYC).", "r²SCAN+rVV10 single point with band energies (7 atoms, 225 k-points, bands at 282 k-points): 14 s on 16 vCPUs (AMD EPYC).", "r²SCAN+rVV10 single point with density of states (7 atoms, 80 k-points, 640-point k-mesh for the density of states): 10 s on 16 vCPUs (AMD EPYC).", "r²SCAN+rVV10+SOC single point with density of states (7 atoms, 80 k-points, 640-point k-mesh for the density of states): 34 s on 16 vCPUs (AMD EPYC).", "Together these used 29 vCPU-minutes."]}}